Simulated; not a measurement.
{"material": "amorphous SiO₂/largely crystalline HfO₂ with an oxide layer of 75% Y and 25% Ge", "family": "dipole layers between amorphous silica and largely crystalline hafnia", "design": {"dopant": "Y", "codopant": "Ge", "share": 25}, "added_cations_1e14_per_cm2": {"Ge": 1.81, "Y": 5.44}, "method": "Learned potentials made this structure. NEP89 quenched the two films, and PET-MAD relaxed them, and then, with every mass set to 25 u, melted the middle of the stack at 5000 K, held it at 3200 K for 4.5 ps, cooled it to 1400 K in 9 ps and then to 100 K, and relaxed it. r²SCAN at 500 eV (PAW, Γ point, dipole correction) then relaxed it for up to 12 steps, towards 0.12 eV/Å. Atoms tagged 0 stayed where the potentials put them, and those tagged 2 moved as one body. The undoped stacks' and crystalline oxides' values were calculated beforehand in the DFT code, with the same PAW files. A threshold shift is the vacuum step of a blank, which is the same stack with a layer of HfO₂, less this stack's.", "check_against_measurements": "This method missed its check: for six elements, differences between mean shifts were 0.32 V off, where 0.25 was allowed and predicting no change gives 0.44. That supports a large change's direction, and not its size. The other quantities are unchecked. No measured shift was compared for Ge. Measured with Y alone, in other stacks: −0.14 V for 0.1 nm of its oxide, and −0.22 V for 0.7 nm (Zheng et al., IEEE Transactions on Electron Devices, 2022).", "limits": "There is no silicon channel, gate metal or fixed charge, and the layer was put at the interface by hand. The potentials have no explicit long-range electrostatics. PET-MAD's energies favour large dipoles more than r²SCAN's do, so it probably exaggerates differences between layers. The slab's free faces can set its gap. The melt's height is fixed by an assumed volume for each oxide, which the added thickness mostly repeats.", "note": "This is one small glass. Its step scatters from glass to glass by 0.6 to 1.2 V, depending on the layer, so only the mean of many is a prediction. A state's shares are as the DFT code divides it among the atoms, and another division would give other shares.", "zero_of_the_shifts": "The blank only adds HfO₂ to HfO₂, which should shift nothing, yet its vacuum step lies 0.26 ± 0.05 V from that of the stack with no layer, for an unknown cause. So the zero of these shifts is unsure by about that much, and those from the blank were mostly more negative than the measured ones.", "threshold_shift_of_all_cells_V": {"mean": -0.322, "standard_error": 0.075, "cells": 128, "mean_from_the_stack_with_no_layer": -0.057}, "r2SCAN": {"vacuum_step_hafnia_less_silica_eV": -1.513, "slab_gap_eV": 4.211, "highest_filled_state_shares": {"Si": 0.0, "O": 0.94, "Hf": 0.03, "Y": 0.02, "Ge": 0.0}, "lowest_empty_state_shares": {"Si": 0.02, "O": 0.56, "Hf": 0.17, "Y": 0.13, "Ge": 0.12}, "threshold_shift_V": -0.031, "largest_force_left_eV_per_angstrom": 0.086, "dopants": {"Ge": {"effective_coordination_number": 3.94, "oxygen_bond_angstrom": 1.752, "share_of_its_oxygens_on_Si": 0.29, "share_of_its_oxygens_on_Hf": 0.57}, "Y": {"effective_coordination_number": 5.37, "oxygen_bond_angstrom": 2.268, "share_of_its_oxygens_on_Si": 0.44, "share_of_its_oxygens_on_Hf": 0.63}}, "Si_O_Si_bridges": 41, "oxygens_on_one_Si": 14, "O_O_bonds": 0}, "structure_from_the_learned_potentials": {"cell_angstrom": [10.5, 10.5, 29.0], "elements": "Si O Si Si Si O O O O Si O O Si O O O O O Si O O Si O O Si Si O Si O Si O O O O Si O O Si O Si O O O Si Si O Si Si Si O Si O O O Si O O O O O O O O Si O O O O O Si O O Hf O Hf O O O O O O Hf O O O Hf Hf O Hf O O Hf Hf Hf O O Hf O Hf O O Hf Hf Hf O Hf O O O Hf O O Hf Hf Hf O O O O O O Hf O O Hf O O O O O O O O O O Hf O O Hf Hf O O O O O O O O O O Y Ge O O Y Ge Y O O Y O O O Y Y", "tags": "000010011100010000011100110110011101101110000110110000111001101111001000221212122212212122222111211121122122221122122121122111222221111112111111111111111111111111111", "positions_angstrom": [[8.664, 9.329, 6.089], [10.185, 8.838, 6.028], [7.684, 6.596, 5.942], [7.259, 2.282, 8.368], [10.311, 0.27, 11.666], [2.057, 10.131, 6.01], [5.978, 1.662, 7.574], [2.7, 6.031, 11.343], [4.424, 4.913, 13.178], [2.802, 2.373, 8.915], [9.453, 3.037, 5.095], [3.985, 9.291, 7.485], [4.941, 5.082, 6.115], [2.488, 9.719, 10.275], [10.035, 4.465, 7.344], [1.264, 8.725, 8.074], [8.048, 9.364, 7.609], [1.68, 3.224, 8.141], [7.469, 8.053, 8.408], [6.26, 0.79, 13.506], [3.624, 7.331, 9.397], [4.674, 0.929, 13.6], [6.226, 5.941, 5.599], [8.746, 0.332, 5.478], [5.267, 4.317, 8.989], [4.12, 6.448, 10.699], [8.416, 2.32, 7.252], [10.267, 3.688, 16.801], [4.19, 3.128, 9.106], [5.539, 1.998, 6.028], [4.389, 0.881, 5.758], [0.22, 5.612, 12.205], [10.43, 9.934, 10.248], [4.38, 2.433, 14.174], [3.386, 0.126, 6.799], [2.317, 1.879, 10.39], [0.699, 4.938, 9.836], [2.026, 5.938, 5.962], [9.687, 1.729, 11.303], [6.218, 8.502, 10.937], [6.787, 3.773, 8.876], [6.88, 1.986, 5.106], [7.811, 8.13, 5.341], [4.512, 8.522, 8.786], [0.859, 4.606, 8.258], [3.991, 10.375, 14.689], [2.596, 0.528, 11.263], [1.22, 8.806, 6.452], [1.094, 6.102, 10.986], [5.04, 5.191, 10.305], [9.922, 4.499, 5.715], [8.8, 5.603, 5.32], [1.813, 5.718, 7.563], [5.887, 7.891, 8.268], [3.454, 3.777, 13.804], [2.873, 9.349, 16.837], [5.211, 7.343, 11.529], [4.932, 5.23, 7.719], [3.539, 5.602, 5.497], [0.81, 7.556, 10.366], [1.322, 0.421, 12.268], [0.9, 5.006, 5.199], [5.182, 9.415, 10.022], [1.127, 8.971, 9.678], [7.567, 8.07, 10.034], [8.886, 8.803, 19.929], [4.967, 3.49, 5.804], [1.839, 7.519, 5.709], [5.914, 7.727, 14.5], [8.409, 1.913, 5.681], [7.998, 6.759, 7.556], [3.024, 1.074, 8.043], [6.26, 5.312, 22.379], [7.372, 3.562, 22.088], [9.946, 0.093, 19.671], [10.093, 0.06, 21.891], [3.057, 1.63, 16.656], [7.702, 1.813, 23.902], [1.018, 0.109, 15.001], [4.894, 1.81, 23.855], [10.092, 3.555, 21.887], [3.596, 0.06, 23.478], [9.962, 2.565, 13.99], [2.124, 0.059, 22.086], [7.374, 0.064, 22.089], [1.971, 8.626, 18.598], [1.008, 1.809, 22.368], [8.478, 7.057, 18.081], [1.01, 8.81, 22.37], [2.452, 8.811, 23.9], [2.451, 1.812, 23.894], [8.848, 3.56, 23.476], [1.01, 5.308, 22.369], [9.857, 3.635, 19.886], [6.007, 1.844, 20.351], [0.84, 8.781, 20.245], [6.261, 8.814, 22.377], [5.819, 7.382, 18.026], [7.51, 8.796, 18.362], [3.484, 3.761, 18.124], [4.844, 0.062, 21.895], [1.922, 2.004, 18.436], [4.804, 3.073, 16.465], [8.847, 0.062, 23.478], [7.704, 5.311, 23.905], [4.991, 0.113, 19.821], [10.146, 1.811, 23.847], [4.894, 5.311, 23.853], [2.122, 7.06, 22.087], [6.258, 1.813, 22.378], [0.66, 3.737, 18.259], [6.126, 1.689, 16.148], [3.596, 7.059, 23.479], [3.594, 3.56, 23.478], [7.657, 1.486, 17.425], [10.091, 7.059, 21.887], [4.894, 8.809, 23.85], [3.577, 1.614, 19.524], [2.451, 5.31, 23.899], [3.327, 4.28, 15.377], [5.626, 5.308, 19.984], [8.85, 7.06, 23.478], [7.704, 8.816, 23.904], [8.834, 1.916, 19.368], [4.756, 7.226, 19.735], [0.617, 5.332, 20.322], [4.843, 7.06, 21.894], [10.146, 5.308, 23.844], [4.843, 3.56, 21.895], [2.123, 3.562, 22.082], [10.146, 8.805, 23.846], [3.12, 6.806, 18.745], [0.306, 2.141, 16.559], [6.177, 0.088, 18.242], [1.112, 0.118, 18.382], [4.84, 3.38, 19.72], [0.811, 1.902, 20.216], [7.372, 7.063, 22.094], [9.885, 6.939, 19.645], [4.984, 6.012, 14.737], [2.222, 3.31, 12.973], [6.144, 8.805, 20.222], [8.604, 0.735, 15.549], [3.67, 6.873, 15.889], [3.948, 0.676, 12.151], [0.401, 4.875, 15.994], [8.674, 3.564, 17.133], [7.138, 9.062, 16.339], [0.689, 7.174, 18.079], [6.104, 3.213, 18.17], [7.181, 5.306, 17.958], [10.189, 1.301, 15.106], [5.904, 4.811, 16.04], [8.607, 5.138, 19.684], [0.276, 3.457, 12.274], [2.571, 0.192, 15.773], [2.211, 5.569, 17.081], [6.87, 9.336, 12.107], [9.245, 10.212, 12.762], [7.56, 0.914, 11.639], [8.802, 10.366, 17.994], [3.67, 9.094, 19.625], [7.465, 1.38, 9.652], [7.554, 9.537, 14.295], [4.986, 8.657, 16.297]]}, "structure_after_r2SCAN": {"cell_angstrom": [10.5, 10.5, 29.0], "elements": "Si O Si Si Si O O O O Si O O Si O O O O O Si O O Si O O Si Si O Si O Si O O O O Si O O Si O Si O O O Si Si O Si Si Si O Si O O O Si O O O O O O O O Si O O O O O Si O O Hf O Hf O O O O O O Hf O O O Hf Hf O Hf O O Hf Hf Hf O O Hf O Hf O O Hf Hf Hf O Hf O O O Hf O O Hf Hf Hf O O O O O O Hf O O Hf O O O O O O O O O O Hf O O Hf Hf O O O O O O O O O O Y Ge O O Y Ge Y O O Y O O O Y Y", "tags": "000010011100010000011100110110011101101110000110110000111001101111001000221212122212212122222111211121122122221122122121122111222221111112111111111111111111111111111", "positions_angstrom": [[8.664, 9.329, 6.089], [10.185, 8.838, 6.028], [7.684, 6.596, 5.942], [7.259, 2.282, 8.368], [10.298, 0.299, 11.65], [2.057, 10.131, 6.01], [5.978, 1.662, 7.574], [2.724, 6.034, 11.342], [4.501, 5.019, 13.163], [2.808, 2.378, 8.914], [9.453, 3.037, 5.095], [3.985, 9.291, 7.485], [4.941, 5.082, 6.115], [2.493, 9.743, 10.289], [10.035, 4.465, 7.344], [1.264, 8.725, 8.074], [8.048, 9.364, 7.609], [1.68, 3.224, 8.141], [7.469, 8.053, 8.408], [6.249, 0.88, 13.538], [3.635, 7.332, 9.405], [4.664, 1.05, 13.618], [6.226, 5.941, 5.599], [8.746, 0.332, 5.478], [5.274, 4.327, 8.99], [4.147, 6.464, 10.712], [8.416, 2.32, 7.252], [10.256, 4.004, 16.828], [4.192, 3.14, 9.127], [5.539, 1.998, 6.028], [4.389, 0.881, 5.758], [0.242, 5.635, 12.195], [10.434, 9.947, 10.243], [4.38, 2.557, 14.172], [3.386, 0.126, 6.799], [2.309, 1.9, 10.39], [0.717, 4.954, 9.832], [2.026, 5.938, 5.962], [9.684, 1.755, 11.265], [6.221, 8.553, 10.945], [6.791, 3.777, 8.862], [6.88, 1.986, 5.106], [7.811, 8.13, 5.341], [4.512, 8.522, 8.786], [0.859, 4.606, 8.258], [3.979, 10.547, 14.748], [2.59, 0.556, 11.278], [1.22, 8.806, 6.452], [1.122, 6.125, 10.982], [5.081, 5.22, 10.301], [9.922, 4.499, 5.715], [8.8, 5.603, 5.32], [1.813, 5.718, 7.563], [5.887, 7.891, 8.268], [3.492, 3.911, 13.784], [2.829, 9.559, 16.857], [5.221, 7.381, 11.546], [4.932, 5.23, 7.719], [3.539, 5.602, 5.497], [0.845, 7.573, 10.363], [1.305, 0.461, 12.264], [0.9, 5.006, 5.199], [5.175, 9.432, 10.01], [1.138, 8.992, 9.681], [7.559, 8.088, 10.036], [8.862, 9.153, 19.989], [4.967, 3.49, 5.804], [1.839, 7.519, 5.709], [5.963, 7.895, 14.56], [8.409, 1.913, 5.681], [7.998, 6.759, 7.556], [3.024, 1.074, 8.043], [6.227, 5.682, 22.435], [7.338, 3.932, 22.144], [9.94, 0.429, 19.712], [10.06, 0.43, 21.947], [3.092, 1.852, 16.733], [7.669, 2.183, 23.958], [1.044, 0.398, 15.029], [4.86, 2.179, 23.91], [10.059, 3.925, 21.943], [3.562, 0.429, 23.533], [9.963, 2.74, 13.918], [2.09, 0.428, 22.141], [7.34, 0.434, 22.145], [1.961, 8.95, 18.654], [0.975, 2.179, 22.424], [8.464, 7.409, 18.124], [0.977, 9.179, 22.426], [2.418, 9.18, 23.956], [2.418, 2.182, 23.95], [8.814, 3.929, 23.531], [0.977, 5.678, 22.425], [9.857, 3.972, 19.931], [5.974, 2.217, 20.414], [0.822, 9.135, 20.296], [6.228, 9.183, 22.433], [5.816, 7.698, 18.091], [7.489, 9.146, 18.42], [3.444, 4.078, 18.146], [4.811, 0.432, 21.95], [1.92, 2.335, 18.474], [4.807, 3.358, 16.516], [8.814, 0.432, 23.533], [7.671, 5.68, 23.961], [4.991, 0.477, 19.877], [10.112, 2.18, 23.903], [4.861, 5.681, 23.909], [2.089, 7.429, 22.143], [6.224, 2.182, 22.434], [0.637, 4.056, 18.286], [6.166, 2.028, 16.174], [3.563, 7.428, 23.535], [3.56, 3.929, 23.534], [7.682, 1.795, 17.431], [10.057, 7.428, 21.943], [4.861, 9.179, 23.906], [3.567, 1.959, 19.572], [2.418, 5.679, 23.955], [3.348, 4.462, 15.346], [5.596, 5.661, 20.04], [8.817, 7.43, 23.534], [7.671, 9.186, 23.96], [8.841, 2.245, 19.413], [4.741, 7.582, 19.784], [0.6, 5.68, 20.369], [4.81, 7.43, 21.95], [10.112, 5.677, 23.9], [4.81, 3.93, 21.951], [2.09, 3.931, 22.138], [10.113, 9.175, 23.902], [3.131, 7.147, 18.756], [0.326, 2.476, 16.543], [6.229, 0.48, 18.343], [1.12, 0.452, 18.428], [4.811, 3.733, 19.762], [0.811, 2.263, 20.263], [7.339, 7.433, 22.15], [9.862, 7.28, 19.689], [4.983, 6.2, 14.706], [2.267, 3.425, 12.954], [6.122, 9.16, 20.276], [8.638, 0.964, 15.577], [3.666, 7.068, 15.854], [3.935, 0.736, 12.178], [0.379, 5.214, 16.044], [8.663, 3.861, 17.146], [7.051, 9.408, 16.396], [0.678, 7.494, 18.144], [6.07, 3.56, 18.222], [7.158, 5.645, 17.992], [10.199, 1.57, 15.125], [5.899, 5.087, 16.067], [8.597, 5.465, 19.701], [0.338, 3.482, 12.169], [2.578, 0.438, 15.827], [2.196, 5.883, 17.105], [6.848, 9.421, 12.105], [9.232, 10.27, 12.752], [7.554, 0.996, 11.661], [8.827, 10.675, 18.026], [3.669, 9.449, 19.644], [7.46, 1.392, 9.658], [7.574, 9.657, 14.34], [4.944, 8.836, 16.313]]}, "run_times": ["melt and quench of 2 cells with the learned potential PET-MAD, 64 runs (165 atoms): 2,286 to 6,324 s each on 4 vCPUs (AMD EPYC, Intel Xeon).", "r²SCAN relaxation, 128 runs (165 atoms): 93 to 1,275 s each on 16 vCPUs (AMD EPYC, Intel Xeon).", "HSE06 single point, 4 runs (165 atoms): 415 to 929 s each on 16 vCPUs (AMD EPYC, Intel Xeon)."]}